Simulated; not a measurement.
{"formula": "Ta6Zn7", "space_group": "R-3m", "property": "relaxed structure and formation energy", "method": {"name": "r²SCAN", "program": "dft", "known_error": "On alloys and other crystals with few anions or none in our tests, it missed measured formation enthalpies by 0.05 eV per atom and volumes by 1.5% on average. Its competing phases and elements may have used one too. Put on one zero, their energies agreed within 0.13 meV per atom in nine of ten, but about one magnetic run in fifty ended in another state."}, "notes": ["A learned potential took the relaxation's first steps, and DFT finished it. No distortion of lower symmetry was looked for, except any that an order of spins or orbitals brings, so the crystal may be unstable against one.", "The values with spin–orbit coupling rest on a further run, with no atom moved. All the others leave it out.", "The hull is built from a list of measured and predicted phases of these elements, in the same method. Most of those were relaxed by a learned potential and then loosely by DFT, which in a few left the potential's cell as it was.", "In our tests the cohesive energies of 22 transition metals missed by 0.4 eV per atom on average, and a compound carries its elements' errors in proportion.", "The states at the Fermi level are averaged over about 0.1 eV.", "A label such as Ta1 counts that element's sites, in the structure's order.", "The formation energy is relative to bcc Ta and hcp Zn.", "Our list of phases has no other structure of this formula, so none was compared."], "values": {"formation_energy_eV_per_atom": -0.154, "energy_above_hull_meV_per_atom": 0, "cohesive_energy_eV_per_atom": 4.62, "band_gap_eV": 0.0, "states_at_fermi_level_per_eV_per_atom": 0.33, "unenhanced_sommerfeld_coefficient_mJ_per_K2_per_mol_of_atoms": 0.77, "density_g_per_cm3": 12.92, "volume_Å3_per_atom": 15.26, "magnetic_order": "none", "formation_energy_with_spin_orbit_eV_per_atom": -0.154, "band_gap_with_spin_orbit_eV": 0.0, "states_at_fermi_level_with_spin_orbit_per_eV_per_atom": 0.34, "dimensions_of_bonding": 3, "is_polar": false, "nearest_neighbours_Å": {"Zn–Zn": 2.47, "Ta–Ta": 2.49, "Ta–Zn": 2.8}, "neighbours": {"Ta1": "6 Zn (3 at 2.86 and 3 at 2.92 Å) and 9 Ta (3 at 2.90, 3 at 3.13 and 3 at 3.17 Å)", "Ta2": "4 Ta (1 at 2.84 and 3 at 3.05 Å) and 12 Zn (3 at 2.90, 3 at 2.93 and 6 at 2.97 Å)", "Ta3": "8 Ta (1 at 2.49 and 7 at 2.84 to 3.17 Å) and 6 Zn at 2.80 Å", "Zn1": "6 Zn at 2.53 Å and 6 Ta at 2.93 Å [icosahedron]", "Zn2": "5 Zn (2 at 2.47, 1 at 2.53 and 2 at 2.55 Å) and 7 Ta at 2.80 to 2.97 Å [icosahedron]"}, "lowest_mixture_of_other_formulas": [{"formula": "Ta4Zn3", "space_group": "P6/mmm", "share_of_atoms": 0.538, "formation_energy_eV_per_atom": -0.128, "structure_is_from": "Alexandria"}, {"formula": "TaZn2", "space_group": "P6_3/mmc", "share_of_atoms": 0.462, "formation_energy_eV_per_atom": -0.16, "structure_is_from": "the Materials Project"}], "energy_above_that_mixture_meV_per_atom": -11}, "structure": {"cell": {"a": 5.016, "c": 27.309}, "sites": [["Ta", "6c", 0, 0, 0.1648], ["Ta", "6c", 0, 0, 0.3506], ["Ta", "6c", 0, 0, 0.4544], ["Zn", "3a", 0, 0, 0], ["Zn", "18h", 0.1641, 0.8359, 0.7419]], "relaxed_in": "r²SCAN", "before_relaxation": {"source": "a calculated one from the Materials Project", "space_group": "R-3m", "cell": {"a": 5.023, "c": 27.339}, "sites": [["Ta", "6c", 0, 0, 0.1647], ["Ta", "6c", 0, 0, 0.3507], ["Ta", "6c", 0, 0, 0.4545], ["Zn", "3a", 0, 0, 0], ["Zn", "18h", 0.1641, 0.8359, 0.7418]]}}, "notes_on_the_results": {"notes": ["The relaxed crystal is itself among the listed phases, one from the Materials Project, and the Materials Project or the COD lists a sample in its space group.", "No lower state came from starting with parallel or opposed spins."]}, "run_times": {"relaxation_and_ground_state": ["r²SCAN single point, 11 runs (13 atoms): from 13 s (196 k-points, light settings) to 27 s (196 k-points, spin-polarised, light settings) on 4 vCPUs (AMD EPYC), summing to 4.0 min.", "r²SCAN relaxation (13 atoms, 242 k-points, 5 steps): 10 s on 16 vCPUs (AMD EPYC).", "r²SCAN single point with band energies (13 atoms, 256 k-points, bands at 150 k-points): 12 s on 16 vCPUs (AMD EPYC).", "r²SCAN single point with density of states (13 atoms, 108 k-points, 864-point k-mesh for the density of states): 8 s on 16 vCPUs (AMD EPYC).", "r²SCAN+SOC single point with density of states (13 atoms, 108 k-points, 864-point k-mesh for the density of states): 22 s on 16 vCPUs (AMD EPYC).", "Together these used 30 vCPU-minutes."]}}